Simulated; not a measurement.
{"step": "TiF3* → TiF2* + F*", "face": "Ti₅Si₃(0001)", "about": "Part of a network of reactions for the thermal atomic layer deposition of Ti5Si3 on itself. The slab was cut from the crystal at rev-vdW-DF2's lattice (a = 7.444, c = 5.105 Å), and is 7.7 Å thick, with its lowest 53% of atoms held and Si and Ti outermost. In rev-vdW-DF2 it had the lowest surface energy of 13 endings of 3 low-index faces that aren't polar, each in its smallest cell, at chemical potentials midway between those of the film's equilibria with its two neighbouring solids. It's a magnet in rev-vdW-DF2, with up to 0.3 μB on an atom, and the learned potentials that proposed its structures take no spin. In rev-vdW-DF2's tests of this slab with Cl, CO and an adatom, a finer k-mesh than the energies' moved an energy of adsorption by up to 0.005 eV (0.2%), and more held layers by 0.08 eV (3.8%), where the percentages are of those energies' mean size. The moments lie in the slab's held underside, and the calculated crystal has none. They vary by a few μB a cell with the method and the k-mesh, at little cost in energy. r²SCAN+rVV10 would make the clean slab a stronger magnet, and 10 meV an atom lower than without spin, but that state isn't used.", "method": "Plane-wave PAW DFT in our DFT code. rev-vdW-DF2 made the structures and vibrations, from starts that learned potentials proposed, and r²SCAN+rVV10, optB88-vdW and RPBE are single points on those structures. optB88-vdW is close kin to rev-vdW-DF2, so their agreement shows little, and RPBE has no dispersion, so it binds large fragments too weakly. A star marks what is adsorbed. Each fragment is alone in its cell on a clean face, where a film that grows is crowded and rough. Energies are electronic, with no zero-point energy unless they say so. The slab is Ti54Si36, with its lowest 48 atoms held, in a cell of 1.44 nm² by 25 Å, with a dipole correction. Its k-mesh is 2×2 shifted for structures and 3×3 shifted for energies, which are extrapolated from a Gaussian smearing of 0.2 eV. Each energy had a search for lower electronic states. rev-vdW-DF2's also tested for a magnet, and the other methods have spin only where it found one. Wavenumbers are with the slab held still, so by the reduced mass the stretch of a bond to one of its atoms is too low, by up to about half where that atom is much the lighter. Reactants and products are each at their lowest found, and apart, from runs that aren't among those timed here. Atoms count as bonded within 1.22 times the sum of their covalent radii plus 0.1 Å, and hollows of different stacking aren't told apart.", "search": "The learned potential PET-MAD began 18 scans and 40 guesses with the bonds half made, and refined the lowest, which it also tried at 24 other places. Another learned potential climbed from 32 copies of the lowest tops. DFT tried 2 of the lowest paths, and a lower one may exist. Moves between sites and conformers are taken to be faster than the step. One calculator jumped between all these structures, which is the likely cause of any warning on its trajectory's energy.", "known_errors": ["Against 15 barriers of small molecules on Ru, Rh, Ir and NiAl, derived from measurements (three are those of functionals that match molecular beams, one of them RPBE), the mean absolute error was 0.41 eV (46% of the mean size) in rev-vdW-DF2, 0.50 (55%) in r²SCAN+rVV10, 0.35 (39%) in optB88-vdW and 0.16 (18%) in RPBE. On average rev-vdW-DF2 put the 7 from the gas 0.56 eV (77%) too low, the 5 splittings on the surface 0.29 eV (31%) too low and the 3 recombinations 0.28 eV (22%) too high. In rev-vdW-DF2, 29 differences between them of over 0.2 eV (0.87 on average) were 58% off, and 86% had the right sign. So rev-vdW-DF2 missed our pass mark (0.2 eV and 25%, with differences under 50% off and 85% right in sign). RPBE met it. Trends between faces are barely tested. No measured case had a halogen, a precursor or a large ligand, or was on Mo or a silicide.", "In all 26 whole reactions that were checked against tabulated enthalpies (of metal halides, carbonyls and RuO₄), all four methods put the way from the gaseous precursor to the film too far uphill, by a mean 1.6 to 1.9 eV a molecule (47% to 57% of the mean size). Their spread doesn't show this error, and how it's shared among the steps is unknown.", "A random 162 steps were searched again on PET-MAD alone, about three times as hard and from another seed. In rev-vdW-DF2 its top was over 0.1 eV lower (about 14% of a typical barrier) in 24, and that much higher in 11. Only 10 of the lower ones were converged saddles that lead to the products, and those were at most 0.5 eV lower.", "As a test of the program alone, VASP made r²SCAN+rVV10 single points on the same structures for 1099 steps of smaller fragments without spin. Its barriers differed from our DFT code's by a mean 0.004 eV (0.6% of their mean size), and by at most 0.03."], "outcome": "The top is a saddle that was converged on DFT's forces, with a negative curvature along its mode. DFT relaxations from its two sides gave the structures before and after it. Those could stop at 0.05 eV/Å, so either may be a shelf and no true minimum.", "top_above_the_reactants_eV": {"rev-vdW-DF2": 0.59, "r²SCAN+rVV10": 0.66, "optB88-vdW": 0.59, "RPBE": 0.52, "range": "0.14 eV, 24% of their mean size (0.07 eV without RPBE)"}, "reaction_energy_eV": {"rev-vdW-DF2": -0.44, "r²SCAN+rVV10": -0.44, "optB88-vdW": -0.41, "RPBE": -0.26, "range": "0.18 eV, 46% of their mean size (0.03 eV without RPBE)", "signs": "agree"}, "rates": {"about": "By transition-state theory, at kT/h over the highest in free energy of the top and the two sides, with no tunnelling, diffusion or count of equivalent paths. Where two fragments meet, a constant is per site, and is to be multiplied by both coverages. The adsorbate's atoms vibrate harmonically on a rigid slab, with imaginary modes and those under 50 cm⁻¹ raised to that, which understates the entropy of what is loosely bound.", "°C": [200, 300, 400], "forward": {"rev-vdW-DF2_zero_point_change_to_the_top_eV": -0.01, "rev-vdW-DF2_prefactor_over_the_top_at_300_°C_per_s": "5.1e+12", "log10_rate_constant_per_s": {"rev-vdW-DF2": [6.5, 7.6, 8.4], "r²SCAN+rVV10": [5.8, 7.0, 7.9], "optB88-vdW": [6.5, 7.6, 8.3], "RPBE": [7.2, 8.2, 8.9], "range": [1.4, 1.2, 1.0], "range_without_RPBE": [0.7, 0.6, 0.5]}}, "backward": {"rev-vdW-DF2_zero_point_change_to_the_top_eV": -0.02, "rev-vdW-DF2_prefactor_over_the_top_at_300_°C_per_s": "9.4e+12", "log10_rate_constant_per_s": {"rev-vdW-DF2": [2.2, 4.1, 5.5], "r²SCAN+rVV10": [1.4, 3.4, 4.9], "optB88-vdW": [2.5, 4.3, 5.6], "RPBE": [4.7, 6.2, 7.2], "range": [3.3, 2.8, 2.3], "range_without_RPBE": [1.1, 0.9, 0.7]}}}, "in_rev-vdW-DF2": {"apart": {"TiF3*": "Ti to 3 Si and 4 Ti; F to 1 Ti (×3)", "TiF2*": "Ti to 3 Si and 3 Ti; F to 1 Ti (×2)", "F*": "F to 3 Ti"}, "along_the_path": {"before": {"eV_against_the_top_on_the_structures_mesh": -0.6, "parting_Ti1–F2_Å": 1.97, "bonded": "Ti to 3 Si and 4 Ti; F to 1 Ti (×3)"}, "top": {"eV_against_the_top_on_the_structures_mesh": 0.0, "parting_Ti1–F2_Å": 3.72, "bonded": "Ti to 3 Si and 4 Ti; F to 1 Ti (×3)"}, "after": {"eV_against_the_top_on_the_structures_mesh": -0.99, "parting_Ti1–F2_Å": 4.58, "bonded": "Ti to 3 Si and 3 Ti; F to 3 Ti; F to 1 Ti (×2)"}}, "at_the_top": {"bonds_to_the_slab_Å": {"Ti1–Si(s)": [2.57, 2.85, 2.85], "Ti1–Ti(s)": [2.57, 2.91, 2.94, 3.38], "F2–Ti(s)": [1.83], "F3–Ti(s)": [2.04], "F4–Ti(s)": [2.04]}, "own_bonds_Å": {"Ti1–F3": 1.97, "Ti1–F4": 1.97}, "bader_charge_e": -0.85, "bader_charges_e": {"Ti1": 1.33, "F2": -0.7, "F3": -0.74, "F4": -0.74}, "work_function_eV": {"clean": 4.54, "with_it": 4.59}, "d_band_centre_of_the_bonded_atoms_when_clean_eV": 1.02, "moment_of_the_cell_μB": {"clean": 2.07, "with_it": 1.09}, "largest_move_of_a_slab_atom_Å": 0.3, "wavenumbers_cm-1": "83i 119 130 144 151 164 228 284 286 425 472 512", "structure_Å": "Ti1 0.00 0.00 1.32; F2 -2.56 2.65 1.80; F3 1.58 0.99 1.92; F4 -0.48 -1.81 1.94; Ti(s) -0.23 0.14 -1.24; Ti(s) -2.43 2.01 0.09; Ti(s) 2.38 1.10 0.05; Ti(s) -0.71 -2.57 0.07; Si(s) -2.40 -0.64 -0.08; Si(s) 0.07 2.43 -0.17; Si(s) 1.61 -1.32 -0.19"}}, "doubts": ["Some of these results are doubtful; see the notes after them."], "notes_on_the_results": {"doubts": ["TiF3* has no spin in r²SCAN+rVV10, which would make the slab a stronger magnet. Its energy includes rev-vdW-DF2's change with spin less the clean slab's, of -0.01 eV.", "TiF3* had the program's warning on its electronic state: unconfirmed state.", "TiF2* has no spin in r²SCAN+rVV10, which would make the slab a stronger magnet. Its energy includes rev-vdW-DF2's change with spin less the clean slab's, of -0.02 eV.", "TiF2* had the program's warning on its electronic state: unconfirmed state.", "F* has no spin in r²SCAN+rVV10, which would make the slab a stronger magnet. Its energy includes rev-vdW-DF2's change with spin less the clean slab's, of -0.04 eV.", "F* had the program's warning on its electronic state: changed order, unconfirmed state.", "The top has no spin in r²SCAN+rVV10, which would make the slab a stronger magnet. Its energy includes rev-vdW-DF2's change with spin less the clean slab's, of -0.03 eV.", "The top had the program's warning on its electronic state: changed order, unconfirmed state."]}, "run_times": ["a search for a fragment's poses with the learned potential PET-MAD (94 atoms): 725 s on 16 vCPUs (Intel Xeon).", "a search for a step's saddles with the learned potential PET-MAD (94 atoms): 732 s on 16 vCPUs (Intel Xeon).", "rev-vdW-DF2 search for a saddle and its ends in our DFT code, with the learned potential PET-MAD choosing the steps (94 atoms): 9,346 s on 16 vCPUs (Intel Xeon).", "rev-vdW-DF2 relaxation of a slab in our DFT code (90 atoms): 360 s on 16 vCPUs (AMD EPYC).", "rev-vdW-DF2 single point on a slab in our DFT code, with a search for lower electronic states, 5 runs (90 to 94 atoms): 38 to 9,352 s each on 16 vCPUs (AMD EPYC, Intel Xeon).", "r²SCAN+rVV10 single point on a slab in our DFT code, with a search for lower electronic states, 2 runs (90 to 94 atoms): 334 to 374 s each on 16 vCPUs (Intel Xeon).", "optB88-vdW single point on a slab in our DFT code, with a search for lower electronic states, 2 runs (90 to 94 atoms): 788 to 889 s each on 16 vCPUs (AMD EPYC).", "RPBE single point on a slab in our DFT code, with a search for lower electronic states, 2 runs (90 to 94 atoms): 1,175 to 3,885 s each on 16 vCPUs (AMD EPYC, Intel Xeon).", "searches for saddles and their ends with a learned potential, and not DFT (94 atoms): 30 s on one shared H100.", "rev-vdW-DF2 force constants of an adsorbate by finite differences in our DFT code (94 atoms): 1,007 s on 16 vCPUs (AMD EPYC)."]}